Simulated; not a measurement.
{"material": "amorphous SiO₂/largely crystalline HfO₂ with an oxide layer of 50% Ga and 50% In", "family": "dipole layers between amorphous silica and largely crystalline hafnia", "design": {"dopant": "Ga", "codopant": "In", "share": 50}, "added_cations_1e14_per_cm2": {"Ga": 3.63, "In": 3.63}, "method": "Learned potentials made this structure. NEP89 quenched the two films, and PET-MAD relaxed them, and then, with every mass set to 25 u, melted the middle of the stack at 5000 K, held it at 3200 K for 4.5 ps, cooled it to 1400 K in 9 ps and then to 100 K, and relaxed it. r²SCAN at 500 eV (PAW, Γ point, dipole correction) then relaxed it for up to 12 steps, towards 0.12 eV/Å. Atoms tagged 0 stayed where the potentials put them, and those tagged 2 moved as one body. The undoped stacks' and crystalline oxides' values were calculated beforehand in the DFT code, with the same PAW files. A threshold shift is the vacuum step of a blank, which is the same stack with a layer of HfO₂, less this stack's.", "check_against_measurements": "This method missed its check: for six elements, differences between mean shifts were 0.32 V off, where 0.25 was allowed and predicting no change gives 0.44. That supports a large change's direction, and not its size. The other quantities are unchecked. No measured shift was compared for Ga. No measured shift was compared for In.", "limits": "There is no silicon channel, gate metal or fixed charge, and the layer was put at the interface by hand. The potentials have no explicit long-range electrostatics. PET-MAD's energies favour large dipoles more than r²SCAN's do, so it probably exaggerates differences between layers. The slab's free faces can set its gap. The melt's height is fixed by an assumed volume for each oxide, which the added thickness mostly repeats.", "note": "This is one small glass. Its step scatters from glass to glass by 0.6 to 1.2 V, depending on the layer, so only the mean of many is a prediction. A state's shares are as the DFT code divides it among the atoms, and another division would give other shares.", "zero_of_the_shifts": "The blank only adds HfO₂ to HfO₂, which should shift nothing, yet its vacuum step lies 0.26 ± 0.05 V from that of the stack with no layer, for an unknown cause. So the zero of these shifts is unsure by about that much, and those from the blank were mostly more negative than the measured ones. This layer's mean shift is negative from the blank and positive from the stack with no layer, so the calculation doesn't show which way it moves a threshold.", "threshold_shift_of_all_cells_V": {"mean": -0.091, "standard_error": 0.069, "cells": 128, "mean_from_the_stack_with_no_layer": 0.173}, "r2SCAN": {"vacuum_step_hafnia_less_silica_eV": -1.609, "slab_gap_eV": 3.359, "highest_filled_state_shares": {"O": 0.95, "Si": 0.03, "Hf": 0.0, "In": 0.01, "Ga": 0.0}, "lowest_empty_state_shares": {"O": 0.54, "Si": 0.02, "Hf": 0.11, "In": 0.29, "Ga": 0.05}, "threshold_shift_V": 0.319, "largest_force_left_eV_per_angstrom": 0.051, "dopants": {"Ga": {"effective_coordination_number": 4.34, "oxygen_bond_angstrom": 1.89, "share_of_its_oxygens_on_Si": 0.25, "share_of_its_oxygens_on_Hf": 0.69}, "In": {"effective_coordination_number": 4.47, "oxygen_bond_angstrom": 2.102, "share_of_its_oxygens_on_Si": 0.31, "share_of_its_oxygens_on_Hf": 0.62}}, "Si_O_Si_bridges": 42, "oxygens_on_one_Si": 13, "O_O_bonds": 0}, "structure_from_the_learned_potentials": {"cell_angstrom": [10.5, 10.5, 29.0], "elements": "O Si O Si O O O Si Si Si Si O O O O O O O Si O O O O O O O O Si Si O O O Si Si Si Si O O O O O Si O Si Si O O Si O O O Si Si Si O O Si O O O O O O O O O O Si Si O O Si O O O Hf Hf O O O O Hf Hf O O Hf O O O Hf Hf O Hf O O O O O O Hf Hf Hf O Hf Hf O O O O O O O O O Hf Hf Hf O O O O Hf Hf O O O Hf O O Hf O Hf Hf O Hf O O O O Hf O O O O O O O O In In O O O O O Ga Ga In O In Ga Ga O O", "tags": "00011100100010000111001100100010110000110000111000011111110011111011111012211122112222122111112111222211121111111112222122222211112121212212222211111111111111111111", "positions_angstrom": [[5.39, 8.342, 6.045], [2.246, 3.444, 6.129], [2.34, 6.485, 8.113], [3.84, 7.748, 11.302], [9.029, 5.429, 10.79], [4.315, 8.24, 15.333], [1.194, 2.421, 5.411], [0.856, 8.887, 6.627], [8.966, 4.172, 9.728], [4.861, 2.137, 6.743], [2.404, 6.354, 6.484], [0.125, 1.775, 7.736], [9.627, 9.454, 10.42], [1.341, 10.381, 6.19], [5.27, 7.155, 8.36], [6.27, 3.005, 6.755], [5.158, 4.375, 8.604], [3.768, 3.709, 10.602], [1.424, 1.334, 11.447], [4.007, 6.155, 11.58], [3.773, 2.955, 5.836], [7.704, 4.504, 8.639], [8.191, 5.225, 13.462], [5.503, 4.202, 12.718], [3.962, 6.274, 6.115], [1.108, 8.76, 8.225], [2.652, 8.024, 10.229], [6.443, 4.4, 7.608], [5.823, 9.786, 6.658], [7.312, 9.922, 6.07], [7.415, 0.322, 10.47], [1.628, 7.661, 5.889], [4.981, 7.064, 16.208], [7.267, 1.855, 10.955], [0.986, 2.712, 8.716], [5.941, 8.342, 9.216], [6.418, 5.698, 6.616], [5.719, 9.681, 8.287], [3.923, 0.052, 14.503], [9.412, 9.668, 17.528], [4.353, 1.982, 8.294], [0.433, 1.247, 6.233], [5.031, 0.62, 6.185], [8.786, 10.09, 6.622], [9.947, 9.479, 11.988], [5.195, 8.364, 10.645], [3.612, 8.484, 12.731], [1.553, 7.498, 9.126], [9.752, 8.802, 6.359], [9.444, 0.815, 5.77], [1.853, 4.984, 5.794], [4.125, 4.583, 11.955], [10.171, 6.408, 11.449], [3.38, 9.024, 14.238], [0.79, 10.386, 11.986], [9.934, 7.826, 12.3], [8.472, 0.692, 14.193], [5.944, 2.421, 10.268], [0.121, 3.906, 9.363], [8.699, 10.322, 8.238], [7.525, 8.306, 9.497], [7.18, 1.936, 12.562], [2.908, 1.323, 12.053], [0.485, 6.766, 10.089], [1.527, 1.662, 9.841], [2.088, 3.343, 7.728], [2.965, 4.141, 13.01], [8.276, 9.747, 9.648], [4.73, 3.073, 9.465], [8.501, 2.791, 10.434], [8.811, 10.188, 12.922], [5.295, 6.881, 6.758], [1.809, 8.87, 14.611], [7.793, 0.489, 23.585], [7.465, 9.239, 21.772], [5.128, 5.704, 19.419], [8.186, 7.906, 17.344], [0.979, 7.385, 19.993], [10.234, 0.494, 23.534], [4.936, 9.245, 21.575], [8.751, 2.318, 14.426], [2.291, 3.986, 18.495], [1.102, 3.989, 22.06], [2.542, 3.987, 23.587], [4.983, 7.493, 23.534], [8.938, 5.739, 23.16], [6.581, 7.186, 16.317], [7.793, 3.989, 23.589], [2.215, 2.239, 21.772], [0.006, 2.245, 15.854], [7.163, 3.659, 13.725], [6.427, 1.801, 17.703], [9.991, 5.916, 19.368], [5.889, 0.494, 19.974], [2.543, 0.488, 23.586], [0.474, 2.532, 12.007], [1.407, 0.644, 16.53], [0.874, 0.379, 19.702], [7.465, 2.24, 21.773], [3.687, 5.738, 23.161], [3.688, 9.237, 23.16], [6.352, 3.99, 22.062], [3.198, 5.628, 19.488], [2.355, 7.342, 18.594], [10.091, 2.288, 19.366], [2.215, 9.239, 21.772], [4.448, 7.187, 17.811], [9.092, 7.837, 19.289], [8.769, 0.637, 19.647], [1.022, 3.889, 20.003], [9.841, 4.263, 15.887], [6.086, 3.984, 19.914], [0.872, 2.813, 17.729], [1.077, 5.722, 18.005], [5.19, 2.252, 19.252], [1.102, 0.489, 22.061], [8.939, 2.239, 23.162], [10.234, 3.994, 23.531], [10.188, 2.246, 21.576], [6.855, 9.423, 17.931], [7.793, 7.489, 23.586], [1.103, 7.489, 22.058], [8.938, 9.239, 23.161], [2.542, 7.487, 23.584], [10.187, 9.248, 21.575], [10.186, 5.748, 21.575], [5.227, 9.243, 19.258], [1.57, 8.791, 17.481], [9.046, 3.981, 19.293], [0.406, 9.351, 15.933], [2.215, 5.737, 21.772], [2.385, 0.185, 18.23], [6.352, 7.489, 22.06], [3.183, 2.07, 18.962], [6.352, 0.488, 22.06], [9.871, 0.358, 15.073], [7.465, 5.738, 21.774], [10.234, 7.494, 23.531], [8.472, 5.97, 17.904], [3.688, 2.238, 23.162], [4.937, 2.244, 21.578], [4.983, 3.993, 23.533], [4.984, 0.49, 23.532], [4.936, 5.747, 21.577], [6.049, 7.447, 19.897], [4.476, 4.071, 17.949], [4.396, 5.675, 15.634], [4.347, 10.473, 17.672], [5.408, 0.614, 15.982], [9.63, 5.931, 14.657], [6.785, 3.975, 15.748], [7.211, 0.211, 15.088], [0.368, 5.569, 12.752], [9.049, 1.982, 17.438], [3.221, 9.048, 19.378], [7.912, 0.525, 17.955], [1.146, 3.886, 12.948], [3.202, 1.992, 13.905], [4.501, 2.473, 15.41], [8.221, 3.983, 17.256], [9.813, 9.545, 19.644], [4.988, 4.059, 16.148], [1.376, 2.902, 14.57], [9.6, 7.679, 15.761]]}, "structure_after_r2SCAN": {"cell_angstrom": [10.5, 10.5, 29.0], "elements": "O Si O Si O O O Si Si Si Si O O O O O O O Si O O O O O O O O Si Si O O O Si Si Si Si O O O O O Si O Si Si O O Si O O O Si Si Si O O Si O O O O O O O O O O Si Si O O Si O O O Hf Hf O O O O Hf Hf O O Hf O O O Hf Hf O Hf O O O O O O Hf Hf Hf O Hf Hf O O O O O O O O O Hf Hf Hf O O O O Hf Hf O O O Hf O O Hf O Hf Hf O Hf O O O O Hf O O O O O O O O In In O O O O O Ga Ga In O In Ga Ga O O", "tags": "00011100100010000111001100100010110000110000111000011111110011111011111012211122112222122111112111222211121111111112222122222211112121212212222211111111111111111111", "positions_angstrom": [[5.39, 8.342, 6.045], [2.246, 3.444, 6.129], [2.34, 6.485, 8.113], [3.847, 7.757, 11.259], [9.014, 5.433, 10.757], [4.255, 8.31, 15.238], [1.194, 2.421, 5.411], [0.856, 8.887, 6.627], [8.963, 4.167, 9.716], [4.861, 2.137, 6.743], [2.404, 6.354, 6.484], [0.125, 1.775, 7.736], [9.664, 9.397, 10.354], [1.341, 10.381, 6.19], [5.27, 7.155, 8.36], [6.27, 3.005, 6.755], [5.158, 4.375, 8.604], [3.749, 3.704, 10.555], [1.443, 1.315, 11.41], [4.05, 6.168, 11.507], [3.773, 2.955, 5.836], [7.704, 4.504, 8.639], [8.168, 5.346, 13.374], [5.547, 4.188, 12.585], [3.962, 6.274, 6.115], [1.108, 8.76, 8.225], [2.644, 8.03, 10.218], [6.443, 4.4, 7.608], [5.823, 9.786, 6.658], [7.312, 9.922, 6.07], [7.434, 0.298, 10.437], [1.628, 7.661, 5.889], [4.959, 7.112, 16.035], [7.279, 1.813, 10.942], [0.986, 2.712, 8.716], [5.941, 8.342, 9.216], [6.418, 5.698, 6.616], [5.719, 9.681, 8.287], [3.886, 0.097, 14.395], [9.349, 9.768, 17.318], [4.353, 1.982, 8.294], [0.433, 1.247, 6.233], [5.031, 0.62, 6.185], [8.786, 10.09, 6.622], [9.969, 9.466, 11.922], [5.2, 8.397, 10.637], [3.598, 8.493, 12.667], [1.553, 7.498, 9.126], [9.752, 8.802, 6.359], [9.444, 0.815, 5.77], [1.853, 4.984, 5.794], [4.151, 4.6, 11.874], [10.161, 6.405, 11.407], [3.328, 9.08, 14.138], [0.816, 10.364, 11.921], [9.938, 7.818, 12.266], [8.395, 0.857, 13.911], [5.934, 2.398, 10.311], [0.121, 3.906, 9.363], [8.699, 10.322, 8.238], [7.526, 8.282, 9.48], [7.267, 1.814, 12.582], [2.937, 1.316, 11.98], [0.477, 6.748, 10.054], [1.534, 1.654, 9.815], [2.088, 3.343, 7.728], [3.004, 4.182, 12.945], [8.294, 9.71, 9.628], [4.743, 3.059, 9.459], [8.487, 2.801, 10.459], [8.808, 10.198, 12.778], [5.295, 6.881, 6.758], [1.752, 8.93, 14.466], [7.784, 0.545, 23.38], [7.456, 9.295, 21.566], [5.106, 5.759, 19.228], [8.151, 7.979, 17.151], [0.983, 7.442, 19.792], [10.225, 0.55, 23.329], [4.928, 9.301, 21.37], [8.771, 2.474, 14.284], [2.268, 4.056, 18.282], [1.094, 4.045, 21.855], [2.533, 4.044, 23.382], [4.975, 7.549, 23.328], [8.93, 5.795, 22.955], [6.557, 7.246, 16.122], [7.784, 4.045, 23.384], [2.207, 2.295, 21.567], [-0.034, 2.321, 15.681], [7.199, 3.76, 13.646], [6.417, 1.868, 17.526], [9.989, 5.995, 19.172], [5.867, 0.548, 19.776], [2.534, 0.544, 23.381], [0.503, 2.509, 12.002], [1.358, 0.716, 16.356], [0.859, 0.442, 19.511], [7.456, 2.296, 21.568], [3.679, 5.794, 22.956], [3.68, 9.293, 22.955], [6.344, 4.046, 21.856], [3.177, 5.692, 19.282], [2.331, 7.415, 18.369], [10.086, 2.358, 19.175], [2.206, 9.295, 21.567], [4.435, 7.23, 17.63], [9.11, 7.925, 19.079], [8.75, 0.704, 19.459], [1.036, 3.948, 19.805], [9.832, 4.358, 15.768], [6.073, 4.041, 19.707], [0.853, 2.87, 17.557], [1.057, 5.794, 17.792], [5.163, 2.304, 19.054], [1.093, 0.545, 21.856], [8.93, 2.295, 22.957], [10.225, 4.05, 23.326], [10.179, 2.302, 21.371], [6.811, 9.503, 17.717], [7.785, 7.545, 23.381], [1.094, 7.545, 21.853], [8.93, 9.295, 22.956], [2.534, 7.543, 23.379], [10.178, 9.304, 21.37], [10.178, 5.804, 21.37], [5.207, 9.298, 19.062], [1.505, 8.862, 17.292], [9.062, 4.068, 19.13], [0.33, 9.479, 15.744], [2.206, 5.793, 21.567], [2.363, 0.236, 18.034], [6.344, 7.545, 21.855], [3.161, 2.125, 18.762], [6.343, 0.544, 21.855], [9.839, 0.49, 14.83], [7.457, 5.794, 21.569], [10.225, 7.55, 23.326], [8.429, 6.053, 17.75], [3.679, 2.294, 22.957], [4.929, 2.301, 21.373], [4.974, 4.049, 23.328], [4.975, 0.546, 23.327], [4.928, 5.804, 21.372], [6.041, 7.502, 19.69], [4.459, 4.125, 17.751], [4.371, 5.735, 15.436], [4.324, 10.546, 17.489], [5.425, 0.638, 15.821], [9.655, 6.012, 14.546], [6.778, 4.107, 15.61], [7.228, 0.345, 14.931], [0.385, 5.566, 12.677], [9.027, 2.072, 17.272], [3.201, 9.102, 19.176], [7.893, 0.602, 17.754], [1.189, 3.91, 12.877], [3.208, 2.034, 13.815], [4.594, 2.523, 15.219], [8.201, 4.065, 17.12], [9.795, 9.629, 19.451], [4.969, 4.125, 15.96], [1.434, 2.999, 14.522], [9.565, 7.773, 15.604]]}, "run_times": ["melt and quench of 2 cells with the learned potential PET-MAD, 64 runs (164 atoms): 2,065 to 4,685 s each on 4 vCPUs (AMD EPYC, Intel Xeon).", "r²SCAN relaxation, 128 runs (164 atoms): 97 to 764 s each on 16 vCPUs (AMD EPYC, Intel Xeon).", "HSE06 single point, 4 runs (164 atoms): 404 to 773 s each on 16 vCPUs (AMD EPYC, Intel Xeon)."]}